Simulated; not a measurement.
{"formula": "PdAu15", "space_group": "P-6m2", "property": "Raman spectrum", "method": {"name": "harmonic modes at Γ, from force constants by perturbation theory in r²SCAN", "program": "The DFT code, with our own scripts for the modes and their symmetries", "known_error": "In our tests on 8 metals, half of 23 measured Raman lines were met within 2.1%, but three were 13 to 15% off."}, "notes": ["The lines' areas aren't calculated.", "The k-points can move a metal's low modes far: in our tests a denser mesh raised one by half in one metal, and made a large imaginary one real in another.", "The values leave out spin–orbit coupling."], "caution": "Some of these results are doubtful; see the notes after them.", "structure": {"cell": {"a": 5.722, "c": 9.828}, "sites": [["Pd", "1a", 0, 0, 0], ["Au", "1b", 0, 0, 0.5], ["Au", "2h", "1/3", "2/3", 0.2494], ["Au", "3j", 0.4997, 0.5003, 0], ["Au", "3k", 0.5004, 0.4996, 0.5], ["Au", "6n", 0.8341, 0.1659, 0.2465]], "relaxed_in": "r²SCAN", "starting_structure": "a calculated one from the Alexandria database"}, "values": {"lines_allowed_by_symmetry": 20, "strongest_line_cm-1": null, "strongest_line_percent_of_area": null, "strongest_line_efficiency_1e-9_per_cm_per_sr": null, "total_efficiency_1e-9_per_cm_per_sr": null, "lines": [{"frequency_cm-1": 24, "symmetry": "E′", "kinetic_energy_and_motion": "Au 97%"}, {"frequency_cm-1": 70, "symmetry": "A1′", "kinetic_energy_and_motion": "Au 100%"}, {"frequency_cm-1": 92, "symmetry": "A1′", "kinetic_energy_and_motion": "Au 100%"}, {"frequency_cm-1": 137, "symmetry": "A1′", "kinetic_energy_and_motion": "Au 100%"}, {"frequency_cm-1": 138, "symmetry": "E′", "kinetic_energy_and_motion": "Au 96%"}, {"frequency_cm-1": 146, "symmetry": "A1′", "kinetic_energy_and_motion": "Au 100%"}, {"frequency_cm-1": 146, "symmetry": "E′", "kinetic_energy_and_motion": "Au 99%"}, {"frequency_cm-1": 147, "symmetry": "E″", "kinetic_energy_and_motion": "Au 100%"}, {"frequency_cm-1": 149, "symmetry": "A1′", "kinetic_energy_and_motion": "Au 100%"}, {"frequency_cm-1": 156, "symmetry": "E′", "kinetic_energy_and_motion": "Pd 51%, Au 49%"}], "other_lines_cm-1": [25, 33, 52, 66, 69, 69, 70, 71, 84, 90], "optical_modes_by_where_symmetry_allows_them": {"Raman": "5A1′ + 6E″", "infrared": "6A2″", "Raman and infrared": "9E′", "neither Raman nor infrared": "A1″ + 3A2′"}}, "ground_state": {"method": "r²SCAN", "program": "dft", "energy_above_hull_meV_per_atom": 11, "magnetic_order": "none"}, "notes_on_the_results": {"notes": ["Of the 20 lines, 10 are described in full.", "In r²SCAN the crystal has no gap, so any laser would be in resonance.", "A separate calculation of its harmonic spectrum, by frozen waves, found no imaginary mode at its own wavevectors."]}, "run_times": {"this_property": ["r²SCAN DFPT Γ-point phonons with their ground state (16 atoms, 405 k-points): 41 min on 16 vCPUs (AMD EPYC)."]}}